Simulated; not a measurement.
{"film": "amorphous Zn₂SiO₄", "guest": "Ge", "charge": "+2", "method": "Plane-wave PAW DFT in our DFT code, at Γ, in fixed periodic cells with one added atom of the guest. Many starts were proposed by a learned potential, and r²SCAN found every structure here, with a cutoff of 330 eV, coarse grids and a held total spin. Energies are single points at those structures, with a free spin and the program's search for lower electronic states, in r²SCAN, r²SCAN+rVV10 and PBEsol at 570 eV, and in HSE06 and DD-PBE0 at 510 eV. (The cutoffs are smooth, and the program's warnings quote their upper ends, 10% higher.) Another method may prefer another site, spin or path than r²SCAN's. DD-PBE0 is PBE0 with 1/ε∞ of exact exchange, here 0.32. A full shell with a wide gap was tested for a magnetic state only in r²SCAN. There is no spin–orbit coupling, and no thermal or zero-point term. A cell's highest filled and lowest empty Kohn–Sham levels are given where they lie at the guest, shifted for its images, which can put them outside the gap.", "cells": "The film is modelled by 5 periodic cells, with no surface, which were chosen from 8 for a low energy and a wide gap. They were quenched from the melt, with springs to keep hot anions from pairing: 5 by the learned potential NEP89, under 1 GPa, at a median of about 8 K/ps. The learned potential PET-MAD-S 1.6 then annealed each briefly and kept whichever of 320 or more local disturbances lowered it, and r²SCAN+rVV10 relaxed it to zero stress. This record uses 2 of them.", "check_against_measurements": "This film and charge haven't been checked. In the method's main check, which it missed, singly charged ions' barriers in SiO₂ and As₂Se₃ were about a quarter too low. Six looser comparisons were from 56% too low to 31% too high, and four disputed or doubtful measurements were missed by factors of 2 to 9.", "known_errors": "Cells' barriers scatter by a median 21% of their mean. A missed chain leaves a barrier too high, and a missed site too low. Searched twice as hard from another seed, 11 barriers under 2.8 eV moved by a mean of 7% (37% at worst). Higher ones are usually too high: 11 moved by a mean of 12% (39% at worst), mostly downwards. The RPA, at r²SCAN's structures, differed from 113 full shells' barriers by a mean of 4%, and VASP's r²SCAN from 14 barriers by 1%. In cells four times as large, 9 barriers at charge +1 moved by a mean of 1.4%, and 3 other saddles weren't found again. Real films have rarer and deeper traps, and other defects, than a few small cells do.", "film_alone": {"atoms_in_a_cell": {"O": 64, "Si": 16, "Zn": 32}, "density_g_per_cm3": 4.56, "r²SCAN_permittivity_at_Γ_as_a_median_of_three_cells": {"static": 9.92, "optical": 3.15}, "gap_at_Γ_eV": {"r²SCAN": 2.85, "r²SCAN+rVV10": 2.79, "PBEsol": 2.27, "HSE06": 4.15, "DD-PBE0": 5.62}}, "definitions": "A cell's barrier is the highest top on the lowest chain of hops found that takes the guest from its lowest site to a site at least 10 Å away, and counts from the lowest site. The search, in r²SCAN, pulled the guest from the low sites in many directions, ran elastic bands between some of them, converged the saddles that mattered, and relaxed to both sides of each. The other methods were run only at the first site and r²SCAN's one or two highest tops, so they can miss their own highest. It's that atom's own barrier, with no field and no other defect. The charge is the whole cell's, and the barrier has no correction for its images. The film's strain energy is that of its atoms as they stand, with the guest taken away, over the untouched film. Its lasting change compares the last site with the first, each emptied and relaxed. Two of the film's atoms count as bonded up to 0.33 Å over their covalent radii's sum, unless both are Si, Ge, B or P and they share two or more N, O or C neighbours. A bond is listed as broken or made only if their distance also changes by over 0.5 Å, and a metal's contacts with metals, Si or Ge aren't listed.", "this_charge's_mean_energy_over_the_stablest_at_mid-gap_eV": {"r²SCAN": 0.0, "HSE06": 0.0}, "mean_barrier_eV": {"r²SCAN": 2.91, "r²SCAN+rVV10": 2.87, "PBEsol": 2.68, "HSE06": 3.0, "DD-PBE0": 3.12}, "methods_spread_percent_of_r²SCAN's": 15, "methods_agree_on_the_cells'_order": true, "rates": {"about": "log₁₀ of the rate a second of such a move, from each method's mean barrier, with an assumed prefactor of 10¹³ a second, no field, and the film and the charge unchanged. An error of 0.2 eV is 1.5 powers of ten at 400 °C.", "100 °C": {"r²SCAN": -26.3, "r²SCAN+rVV10": -25.8, "PBEsol": -23.2, "HSE06": -27.5, "DD-PBE0": -29.1, "r²SCAN's_slowest_and_fastest_cells": [-30.3, -22.2]}, "400 °C": {"r²SCAN": -8.8, "r²SCAN+rVV10": -8.5, "PBEsol": -7.1, "HSE06": -9.5, "DD-PBE0": -10.4, "r²SCAN's_slowest_and_fastest_cells": [-11.0, -6.5]}}, "by_cell": {"cell 1": {"search": "5 paths that a learned potential proposed, 676 pulls (5 of them drawing together atoms of the film that had lost a bond) and 14 bands met 298 sites and 60 converged saddles, in 27,112 force calls, of which the last 7,553 gained little or nothing.", "barrier_eV": {"r²SCAN": 3.21, "r²SCAN+rVV10": 3.18, "PBEsol": 2.97, "HSE06": 3.32, "DD-PBE0": 3.46}, "r²SCAN": {"lowest_site": {"film's_bonds_changed": {"broken": {"Zn–O": 9, "Si–O": 1}, "made": {"Zn–O": 7, "Si–O": 1}}, "neighbours_Å": "O 1.77, O 1.84, O 1.88, Zn 2.36", "guest's_Bader_charge_e": 1.58, "cell's_moment_μB": 0, "film's_strain_energy_eV": 6.14, "atoms_within_3.6_Å_of_the_guest_xyz": "O -0.70 0.31 -1.60; O 1.66 0.75 -0.29; O -0.74 1.45 0.95; Zn -0.42 -1.81 1.46; Si -1.51 1.03 2.36; Si 1.76 2.33 -0.72; Zn -1.88 1.87 -1.58; O -1.89 -0.56 2.39; O 0.35 3.08 -0.94; O 2.41 -2.00 -0.87; Zn -0.69 -0.91 -3.05; Zn 3.08 -0.28 -1.39; O -2.68 -2.28 -0.11"}, "highest_top": {"distance_from_the_lowest_site_Å": 5.4, "film's_bonds_changed_since_then": {"broken": {"Zn–O": 11}, "made": {"Zn–O": 10}}, "neighbours_Å": "O 1.86, O 1.91", "guest's_Bader_charge_e": 1.37, "cell's_moment_μB": 0, "lowest_empty_level": {"over_the_film's_valence_edge_eV": 2.2, "share_on_the_guest": 0.51}, "film's_strain_energy_eV": 3.77, "atoms_within_3.6_Å_of_the_guest_xyz": "O 1.39 -0.05 -1.24; O -0.30 1.85 0.35; O -2.11 -0.99 0.98; Si 1.87 -1.68 -1.20; Si 0.91 2.45 1.33; O 0.49 -2.50 -1.58; O -0.06 -1.70 2.47; O 2.38 -1.97 0.27; Zn 2.09 1.79 -1.45; O 2.24 2.27 0.42; Si -1.45 -2.22 1.84; O 0.87 1.61 2.68; Zn -2.72 -1.59 -0.82; Zn -2.94 0.68 1.28; Zn 0.13 0.01 3.38; O 0.53 2.32 -2.48; O -3.38 0.46 -0.91"}, "hops": [{"top_eV": 2.17, "neighbours_at_the_top_Å": "O 1.79, O 1.86", "next_site_eV": 0.58, "neighbours_there_Å": "O 1.74, O 1.85, O 1.86, Zn 2.37", "guest_moves_Å": 1.6, "film's_largest_move_Å": 2.2, "lesser_sites_passed": 4}, {"top_eV": 1.83, "neighbours_at_the_top_Å": "O 1.84, O 2.03, O 2.16, Zn 2.49", "next_site_eV": 0.93, "neighbours_there_Å": "O 1.79, O 1.80", "guest_moves_Å": 2.2, "film's_largest_move_Å": 2.1, "lesser_sites_passed": 1}, {"top_eV": 3.21, "neighbours_at_the_top_Å": "O 1.86, O 1.91", "next_site_eV": 1.68, "neighbours_there_Å": "O 1.84, O 1.92, O 1.97, Zn 2.89, Zn 2.97", "guest_moves_Å": 4.8, "film's_largest_move_Å": 1.3, "lesser_sites_passed": 3}, {"top_eV": 2.7, "neighbours_at_the_top_Å": "O 1.79, O 1.90, O 2.34, Zn 2.65", "next_site_eV": 1.79, "neighbours_there_Å": "O 1.80, O 1.95, O 1.96, Zn 2.46", "guest_moves_Å": 1.3, "film's_largest_move_Å": 1.4, "lesser_sites_passed": 3}, {"top_eV": 3.18, "neighbours_at_the_top_Å": "O 1.77, O 1.94, O 2.19, Zn 2.41, Zn 2.70", "next_site_eV": 1.87, "neighbours_there_Å": "O 1.81, O 1.89, O 2.10", "guest_moves_Å": 2.5, "film's_largest_move_Å": 1.2, "lesser_sites_passed": 1}, {"top_eV": 2.82, "neighbours_at_the_top_Å": "O 1.89, O 2.02, O 2.05, Zn 2.68, Zn 2.82", "next_site_eV": 2.6, "neighbours_there_Å": "O 1.85, O 1.86, O 1.97, Zn 2.34", "guest_moves_Å": 1.6, "film's_largest_move_Å": 1.7, "lesser_sites_passed": 2}], "film's_bonds_changed_at_the_end": {"broken": {"Zn–O": 12, "Si–O": 1}, "made": {"Zn–O": 15, "Si–O": 1}}, "lasting_change_in_the_film_eV": -0.28}}, "cell 2": {"search": "13 paths that a learned potential proposed, 864 pulls (43 of them drawing together atoms of the film that had lost a bond) and 19 bands met 392 sites and 95 converged saddles, in 37,388 force calls, of which the last 7,726 gained little or nothing. It had gone on from a lower site that was found after it first ended.", "barrier_eV": {"r²SCAN": 2.61, "r²SCAN+rVV10": 2.57, "PBEsol": 2.4, "HSE06": 2.68, "DD-PBE0": 2.78}, "r²SCAN": {"lowest_site": {"film's_bonds_changed": {"broken": {"Zn–O": 16, "Si–O": 1}, "made": {"Zn–O": 14, "Si–O": 2}}, "neighbours_Å": "O 1.79, O 1.86, O 1.97, Zn 2.67, Zn 2.82", "guest's_Bader_charge_e": 1.4, "cell's_moment_μB": 0, "highest_filled_level": {"over_the_film's_valence_edge_eV": -0.22, "share_on_the_guest": 0.3}, "film's_strain_energy_eV": 4.01, "atoms_within_3.6_Å_of_the_guest_xyz": "O 1.39 0.33 -1.08; O 0.33 1.20 1.38; O -1.55 1.06 -0.60; Zn -0.87 -2.37 0.87; Zn -1.58 -1.27 -1.96; Si -0.61 0.80 2.71; O -0.19 -0.39 -2.87; Si 1.41 -0.82 -2.53; Zn -3.00 0.37 0.60; O -0.32 -0.76 2.97; O -0.88 -2.85 -1.07; Si -1.62 2.69 -0.83; O -2.63 -1.57 1.08; Zn 2.72 1.68 -0.65; O 1.87 -2.14 -1.68; Zn 1.65 -1.32 2.63; O -2.17 1.13 2.35; O 0.81 -2.97 1.58; Zn 0.93 3.25 1.10"}, "highest_top": {"distance_from_the_lowest_site_Å": 3.5, "film's_bonds_changed_since_then": {"broken": {"Zn–O": 8, "Si–O": 1}, "made": {"Si–O": 2, "Zn–O": 8}}, "neighbours_Å": "O 1.83, O 2.17, O 2.35", "guest's_Bader_charge_e": 1.39, "cell's_moment_μB": 0, "film's_strain_energy_eV": 3.91, "atoms_within_3.6_Å_of_the_guest_xyz": "O -0.41 -1.48 0.99; O -0.98 1.54 1.16; O -2.24 -0.12 -0.71; O 0.51 -1.27 -2.06; O 1.89 -1.55 0.51; Zn -1.47 -1.05 -2.23; O 1.57 2.39 -0.43; Zn -2.32 1.82 -0.36; Si 0.66 -2.80 0.80; Zn 0.60 2.80 1.23; O -0.74 2.68 -1.77; Zn -2.22 -1.96 1.55; Si 3.25 -0.81 0.09; Si -2.15 1.29 2.30; Zn 1.04 0.27 -3.25; O 3.18 -0.03 -1.34; O -2.38 -0.26 2.62; Si 0.90 2.96 -1.79"}, "hops": [{"top_eV": 2.11, "neighbours_at_the_top_Å": "O 1.80, O 1.92, Zn 2.83", "next_site_eV": 0.87, "neighbours_there_Å": "O 1.76, O 1.88, O 2.01, Zn 2.52", "guest_moves_Å": 1.1, "film's_largest_move_Å": 1.5, "lesser_sites_passed": 1}, {"top_eV": 2.61, "neighbours_at_the_top_Å": "O 1.83, O 2.17, O 2.35", "next_site_eV": 0.61, "neighbours_there_Å": "O 1.82, O 1.97", "guest_moves_Å": 0.1, "film's_largest_move_Å": 3.1, "lesser_sites_passed": 11}, {"top_eV": 1.57, "neighbours_at_the_top_Å": "O 1.95, O 2.11, O 2.31", "next_site_eV": 0.64, "neighbours_there_Å": "O 1.91, O 1.96, O 1.98", "guest_moves_Å": 2.6, "film's_largest_move_Å": 1.3, "lesser_sites_passed": 2}, {"top_eV": 2.56, "neighbours_at_the_top_Å": "O 1.80, O 1.92, O 2.01, Zn 2.53, Zn 2.84", "next_site_eV": 0.36, "neighbours_there_Å": "O 1.80, O 1.88, O 1.89, Zn 2.38", "guest_moves_Å": 4.4, "film's_largest_move_Å": 3.4, "lesser_sites_passed": 6}, {"top_eV": 1.82, "neighbours_at_the_top_Å": "O 1.82, O 1.82, Si 2.82", "next_site_eV": 0.52, "neighbours_there_Å": "O 1.88, O 1.92, O 1.92, Zn 2.82", "guest_moves_Å": 2.0, "film's_largest_move_Å": 1.1, "lesser_sites_passed": 1}, {"top_eV": 1.9, "neighbours_at_the_top_Å": "O 1.79, O 1.92, Zn 2.69", "next_site_eV": 1.53, "neighbours_there_Å": "O 1.87, O 2.00, O 2.11, Zn 2.71", "guest_moves_Å": 2.2, "film's_largest_move_Å": 0.9}], "film's_bonds_changed_at_the_end": {"broken": {"Zn–O": 15, "Si–O": 2}, "made": {"Zn–O": 18, "Si–O": 1}}, "lasting_change_in_the_film_eV": -0.75}}}, "run_times": ["further relaxations at one charge, in r²SCAN at the searches' cutoff, in our DFT code, 2 runs (113 atoms): 77 to 96 s each on one H100.", "a stretch of the search for hops, in r²SCAN at the searches' cutoff, in our DFT code, 7 runs (113 atoms): 303 to 2,517 s each on one H100.", "searches for saddles and their ends with a learned potential, and not DFT, 6 runs (113 atoms): 564 to 696 s each on one shared H100.", "saddles from proposed paths, in r²SCAN at the searches' cutoff, in our DFT code, 3 runs (113 atoms): 98 to 143 s each on one H100.", "single points in r²SCAN, with the search for lower states, in our DFT code, 9 runs (112 to 113 atoms): 136 to 393 s each on 8 vCPUs (AMD EPYC 9755).", "single points in r²SCAN, then r²SCAN+rVV10, then PBEsol, with the search for lower states, in our DFT code, 6 runs (113 atoms): 86 to 145 s each on 8 vCPUs (AMD EPYC 9755).", "single points in HSE06, then DD-PBE0, with the search for lower states, in our DFT code, 6 runs (113 atoms): 15 to 28 s each on one H100.", "relaxations of the film with the guest taken out, in r²SCAN at the searches' cutoff, in our DFT code, 3 runs (112 atoms): 257 to 563 s each on 4 vCPUs (AMD EPYC 9755).", "bands that could complete a lower chain, in r²SCAN at the searches' cutoff, in our DFT code (113 atoms): 41 s on one H100."]}